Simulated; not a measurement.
{"formula": "Zr2Pd3In", "space_group": "P-3m1", "property": "plasma frequency and Fermi velocity", "method": {"name": "r²SCAN", "program": "The DFT code and BoltzTraP2 26.3.1", "known_error": "In our tests on 28 metals, its plasma frequencies missed the measured ones by 13% in the median and were mostly too high, most of all in the magnets Fe and FeSn, at 1.7 and 2.6 times the measured."}, "notes": ["BoltzTraP2 interpolated the bands from 846 irreducible k-points. The sums over the Fermi surface are at 300 K, without spin–orbit coupling. The plasma frequency is Drude's, unscreened. All electrons are taken to have one mean free path λ, which isn't calculated. Correlations that make electrons heavier are left out."], "structure": {"cell": {"a": 4.679, "c": 11.578}, "sites": [["Zr", "1a", 0, 0, 0], ["Zr", "1b", 0, 0, 0.5], ["Zr", "2d", "1/3", "2/3", 0.1807], ["Pd", "2c", 0, 0, 0.2404], ["Pd", "2d", "1/3", "2/3", 0.4273], ["Pd", "2d", "1/3", "2/3", 0.939], ["In", "2d", "1/3", "2/3", 0.6681]], "relaxed_in": "r²SCAN", "starting_structure": "a calculated one from the Alexandria database"}, "values": {"plasma_frequency_eV": 2.46, "rms_fermi_velocity_1e5_m_per_s": 2.71, "resistivity_times_mean_free_path_1e-16_ohm_m2": 24.0, "lowest_plasma_frequency_eV": 2.43, "highest_plasma_frequency_eV": 2.47, "resistivity_times_mean_free_path_along_best_axis_1e-16_ohm_m2": 23.8, "resistivity_times_mean_free_path_along_worst_axis_1e-16_ohm_m2": 24.4}, "ground_state": {"method": "r²SCAN", "program": "dft", "energy_above_hull_meV_per_atom": 62, "magnetic_order": "none"}, "notes_on_the_results": {"notes": ["The plasma frequency is 2.47 eV in the ab plane and 2.43 along c, with a root mean square of 2.46. On their own k-mesh, these sums have 0.57 states per eV and atom at the Fermi level.", "The resistivity times λ is 23.8 × 10⁻¹⁶ Ω m² in the ab plane and 24.4 along c, with a harmonic mean of 24.0."]}, "run_times": {"this_property": ["r²SCAN single point with band energies (12 atoms, 243 k-points, bands at 50 k-points): 12 s on 4 vCPUs (AMD EPYC).", "r²SCAN single point with band energies, 6 runs (12 atoms, 243 k-points): from 7 s (bands at 119 k-points) to 33 s (bands at 303 k-points) on 16 vCPUs, summing to 1.9 min.", "BoltzTraP2, band interpolation and Boltzmann transport, 4 runs (12 atoms, 6 bands): from 3 s (303 irreducible k-points) to 6 s (846 irreducible k-points) on 4 vCPUs, summing to 18 s.", "Together these used 33 vCPU-minutes."]}}